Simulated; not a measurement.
{"formula": "Y2ZnIn3", "space_group": "P6_3/mmc", "property": "orbital make-up of the electronic states", "method": {"name": "r²SCAN, with Löwdin's projections of the states", "program": "our DFT code", "known_error": "In our tests on 61 crystals, our DFT code and VASP agreed within 0.05 eV on a centre and 1 point on a share nine times in ten, but another choice of orbitals often changes a share by 10 to 60% of itself, and typically moves a centre by 0.1 eV, or by 0.3 for an early metal's d and 0.7 for a metal's p."}, "notes": ["Our DFT code projects the states on free atoms' orbitals, made orthogonal by Löwdin's method, and our own script averages over energy, so counts and shares are approximate.", "A shell's centre is the mean energy of the middle 80% of its filled states, over all its element's atoms, and its marks are the means around their 10% and 90% points. Its count includes its share of the bonds, so a formally empty shell has one too.", "In our tests against measurement (in arXiv:1505.05245 and arXiv:2007.11150), r²SCAN put the d states of Zn and Cd 1.6 to 3.2 eV too high.", "Energies are from the Fermi level, and states are counted down to −17 eV. A shell may have gaps between its marks, so its centre is a mean and needn't be a level. Weight in a distant band can pull a mark far out, and the centre too.", "Densities of states are of both spins, and are converged to about 5%, except beside narrow peaks and in dips. Those at the Fermi level are averaged over about 0.1 eV, so beside a steep edge they take in its tail.", "The rest of the states lies in shells that aren't named, such as most elements' outer s, or in no orbital, as between the atoms. Most metals' empty p shells aren't projected on, so their neighbours' counts and shares take in part of that weight.", "The d shell of Y is wide enough to take in part of the neighbours' states, so its weight in the filled states and at the Fermi level can be too high.", "These states are calculated without spin–orbit coupling, which would split In 5p."], "values": {"filled_shells": {"Y 4d": {"electrons_per_atom": 2.2, "centre_eV": -1.96, "lower_mark_eV": -6.0, "upper_mark_eV": -0.3}, "Zn 3d": {"electrons_per_atom": 10.0, "centre_eV": -7.46, "lower_mark_eV": -7.7, "upper_mark_eV": -7.3}, "In 5s": {"electrons_per_atom": 1.1, "centre_eV": -6.18, "lower_mark_eV": -8.3, "upper_mark_eV": -2.8}, "In 5p": {"electrons_per_atom": 2.4, "centre_eV": -2.64, "lower_mark_eV": -6.5, "upper_mark_eV": -0.7}}, "states_at_the_fermi_level_per_eV_per_atom": 0.43, "mean_states_per_eV_per_atom_in_ranges_from_the_fermi_level": {"−1.5 to 0 eV": 0.5, "−0.3 to 0 eV": 0.5, "0 to 0.3 eV": 0.42, "0 to 1.5 eV": 0.36}, "shares_at_the_fermi_level_percent": {"Y 4d": 58, "In 5p": 33, "In 5s": 2, "the rest": 7}, "states_at_the_fermi_level_per_eV_per_atom_of_its_element": {"Y 4d": 0.75, "Zn 3d": 0.012, "In 5s": 0.016, "In 5p": 0.28}}, "structure": {"cell": {"a": 4.74, "c": 14.806}, "sites": [["Y", "4e", 0, 0, 0.1301], ["Zn", "2c", "1/3", "2/3", 0.25], ["In", "2d", "1/3", "2/3", 0.75], ["In", "4f", "1/3", "2/3", 0.0218]], "relaxed_in": "r²SCAN", "starting_structure": "a calculated one, made by putting other elements into a structure from the Materials Project or the Crystallography Open Database and relaxing it with the learned potential PET-OMat"}, "ground_state": {"method": "r²SCAN", "program": "our DFT code", "energy_above_hull_meV_per_atom": 50, "magnetic_order": "none"}, "notes_on_the_results": {"notes": ["Within 1.5 eV of the Fermi level the density of states, per eV and atom and averaged over about 0.1 eV, is highest (0.76) at the lower end of that range. Within 1.5 eV of the Fermi level it is lowest (0.28) at +0.90 eV."]}, "run_times": {"this_property": ["Our DFT code, r²SCAN single point with density of states (12 atoms, 243 k-points, 1,280-point k-mesh for the density of states): 23 s on 16 vCPUs (Intel Xeon)."]}}